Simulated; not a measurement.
{"formula": "Pd6Zn5In", "space_group": "Cmmm", "property": "electric field gradients and quadrupole couplings", "method": {"name": "r²SCAN", "program": "our DFT code", "known_error": "In our tests on 74 crystals, 83 quadrupole couplings of various elements lay typically 10% from the measured ones, and within 25% four times in five, though small ones can be far off."}, "notes": ["The gradients are for atoms at rest. Vzz is the tensor's principal value of largest size. A coupling is the size of eQVzz/h, for the isotope's tabulated quadrupole moment Q (Stone, IAEA, INDC(NDS)-0833, 2021). A site's number counts its element's sites in the structure's order.", "Spin–orbit coupling is left out, which can move the gradients at and beside In. In our tests it moved some heavy elements' by next to nothing, and Bi's in Bi₂Se₃ by over half."], "caution": "Some of these results are doubtful; see the notes after them.", "structure": {"cell": {"a": 4.082, "b": 12.293, "c": 6.951}, "sites": [["Pd", "4k", 0, 0, 0.2362], ["Pd", "8n", 0, 0.3314, 0.2418], ["Zn", "2b", 0.5, 0, 0], ["Zn", "4i", 0, 0.1669, 0], ["Zn", "4j", 0, 0.1723, 0.5], ["In", "2c", 0.5, 0, 0.5]], "relaxed_in": "r²SCAN", "starting_structure": "a calculated one from the Alexandria database"}, "values": {"sites": {"Pd1": {"Vzz_1e21_V_per_m2": 4.4, "asymmetry": 0.09, "isotope": "105Pd", "quadrupole_coupling_size_MHz": 70.2, "highest_NQR_line_MHz": 21.0}, "Pd2": {"Vzz_1e21_V_per_m2": 4.86, "asymmetry": 0.07, "isotope": "105Pd", "quadrupole_coupling_size_MHz": 77.5, "highest_NQR_line_MHz": 23.2}, "Zn1": {"Vzz_1e21_V_per_m2": 1.37, "asymmetry": 0.98, "isotope": "67Zn", "quadrupole_coupling_size_MHz": 4.04, "highest_NQR_line_MHz": 1.07}, "Zn2": {"Vzz_1e21_V_per_m2": -1.77, "asymmetry": 0.31, "isotope": "67Zn", "quadrupole_coupling_size_MHz": 5.23, "highest_NQR_line_MHz": 1.54}, "Zn3": {"Vzz_1e21_V_per_m2": -2.59, "asymmetry": 0.17, "isotope": "67Zn", "quadrupole_coupling_size_MHz": 7.64, "highest_NQR_line_MHz": 2.28}, "In": {"Vzz_1e21_V_per_m2": -6.72, "asymmetry": 0.16, "Vzz_axis": "along c", "isotope": "115In", "quadrupole_coupling_size_MHz": 125, "highest_NQR_line_MHz": 20.9}}}, "ground_state": {"method": "r²SCAN", "program": "our DFT code", "energy_above_hull_meV_per_atom": 17, "magnetic_order": "none"}, "notes_on_the_results": {"notes": ["By Löwdin's projections, In's p orbital along the axis of Vzz holds 0.93 electrons, and the two across it 0.87 each on average. These counts move charge from anions to cations, so they compare only between sites with like neighbours, and to about 0.03 electron. In our tests an imbalance of under 0.2 electron followed the gradient poorly.", "The gradient at Pd1 and Pd2 is what is left of large parts that cancel. In our repeats of gradients over 0.3 × 10²¹ V/m² that passed our other checks, our DFT code's and VASP's sizes differed by over a quarter at 3 of 36 sites of Pd and 12 of 55 of Pt.", "At Pd1, Pd2, Zn1, Zn2 and Zn3, a coarser mesh of k-points may change the gradient by up to a quarter, or by 0.04 × 10²¹ V/m² where it is small.", "Where the asymmetry is near 1, Vzz's sign and axis say little."]}, "run_times": {"this_property": ["Our DFT code, r²SCAN single point with electric field gradients (12 atoms, 1,120 k-points): 21 s on 16 vCPUs (AMD EPYC).", "Our DFT code, r²SCAN single point with electric field gradients (12 atoms, 480 k-points): 48 s on 4 vCPUs (AMD EPYC).", "Our DFT code, r²SCAN single point (12 atoms, 480 k-points): 55 s on 4 vCPUs (AMD EPYC).", "Together these used 12 vCPU-minutes."]}}